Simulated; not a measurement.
{"formula": "La2MoO6", "space_group": "I4_1/acd", "property": "core-level binding energy in X-ray photoemission", "of": {"line": "La 3d5/2"}, "method": {"name": "HSE06 without the valence electrons' spin–orbit coupling, with a core electron taken out of one atom in a supercell of 144 atoms, and the valence electrons relaxed (ΔSCF)", "program": "dft", "known_error": "In our tests without moments, this calculation in HSE06 put 15 measured lines of elements past Ti too low by 0.4 to 2.8 eV, so only differences between one element's crystals should be set against measurements."}, "notes": ["The hole leaves the supercell charged. The DFT code adds 0.36 eV for its periodic images, with the electrons' permittivity of 4.2 to 4.3 that it gives in r²SCAN.", "Counted from the valence band's top, an energy tells as much of that top as of the atom's charge, and a spectrum that is counted from the Fermi level would lie higher.", "A real line of La is often split, since a hole can change the filling of the f shell or couple to it, and this gives only one energy for it.", "The energies are the calculation's own, with no measured line to set their scale. In the supercell, the DFT code's search for a lower state of the electrons was off. Satellites, vibrations and surfaces are left out.", "The remaining notes are on the crystal's structure and ground state.", "In a wide-gap oxide of Ti, V, Nb, Ta, Mo or W, the gap in r²SCAN is typically 0 to 15% below the measured edge of absorption, by our tests."], "structure": {"origin_choice": 2, "cell": {"a": 5.8, "c": 32.116}, "sites": [["La", "16d", 0, 0.25, 0.0385], ["Mo", "8a", 0, 0.25, 0.375], ["O", "16e", 0.2439, 0, 0.25], ["O", "32g", 0.1667, 0.0816, 0.8398]], "relaxed_in": "r²SCAN", "starting_structure": "a calculated one from the Materials Project"}, "values": {"binding_energy_from_the_valence_band_top_eV": 826.9, "counted_from": "the valence band's top"}, "ground_state": {"method": "r²SCAN", "program": "dft", "energy_above_hull_meV_per_atom": 0, "magnetic_order": "none"}, "notes_on_the_results": {"notes": ["The same calculation in plain r²SCAN gives 829.22 eV. Part of that difference is the core's own, and alike in all of the element's crystals."]}, "run_times": {"this_property": ["HSE06 single point (36 atoms, 8 k-points): 32 s on 16 vCPUs (AMD EPYC).", "r²SCAN DFPT permittivity and Born charges with their ground state (36 atoms, 25 k-points, further k-points of its own for the field's response): 31 s on 16 vCPUs (AMD EPYC).", "pydefect, image-charge correction: 1 s on 4 vCPUs (AMD EPYC).", "HSE06 ΔSCF core-level binding energy from a ground state and a spin-polarised core-hole run (144 atoms, 2 k-points): 2.4 h on 32 vCPUs (Intel Xeon).", "r²SCAN single point (36 atoms, 8 k-points): 14 s on 4 vCPUs (AMD EPYC).", "r²SCAN ΔSCF core-level binding energy from a ground state and a spin-polarised core-hole run (144 atoms, 2 k-points): 6.1 min on 16 vCPUs (AMD EPYC).", "Together these used 79 vCPU-hours."]}}